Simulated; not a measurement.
{"formula": "CuMn2O4", "space_group": "Imma", "property": "electric field gradients and quadrupole couplings", "method": {"name": "r²SCAN+U (U = 3 eV on Cu and 1.7 eV on Mn)", "program": "dft", "known_error": "In our tests on 74 crystals, none a known magnet or with a U, 83 quadrupole couplings lay typically 10% from the measured ones, but small ones can be far off, and in four salts with nearly degenerate d orbitals Fe's Mössbauer splittings were mostly 1.6 to 3 times too large."}, "notes": ["The gradients are for atoms at rest. Vzz is the tensor's principal value of largest size. A coupling is the size of eQVzz/h, for the isotope's tabulated quadrupole moment Q (Stone, IAEA, INDC(NDS)-0833, 2021). A site's number counts its element's sites in the structure's order.", "The gradients are those of the magnetic state, whose order, uneven filling of the orbitals or slight distortion can give a site a gradient or an asymmetry that the structure's symmetry forbids. Where it makes a site's atoms differ, the largest is given. An NQR line leaves out the hyperfine field of that order, which would split it.", "The remaining notes are on the crystal's structure and ground state.", "r²SCAN+U can choose the wrong magnetic order, or give one to a crystal that really has none."], "caution": "Some of these results are doubtful; see the notes after them.", "structure": {"cell": {"a": 5.763, "b": 5.794, "c": 8.816}, "sites": [["Cu", "4e", 0, 0.25, 0.6164], ["Mn", "4a", 0, 0, 0], ["Mn", "4c", 0.25, 0.25, 0.25], ["O", "8h", 0, 0.0301, 0.2496], ["O", "8i", 0.2241, 0.25, 0.0286]], "relaxed_in": "r²SCAN+U (U = 3 eV on Cu and 1.7 eV on Mn)", "starting_structure": "a calculated one from the Materials Project"}, "values": {"sites": {"Cu": {"Vzz_1e21_V_per_m2": 2.34, "asymmetry": 0.44, "Vzz_axis": "along a", "isotope": "63Cu", "quadrupole_coupling_size_MHz": 12.5, "highest_NQR_line_MHz": 6.43}, "Mn1": {"Vzz_1e21_V_per_m2": -3.41, "asymmetry": 0.81, "isotope": "55Mn", "quadrupole_coupling_size_MHz": 27.2, "highest_NQR_line_MHz": 7.43}, "Mn2": {"Vzz_1e21_V_per_m2": -2.11, "asymmetry": 0.76, "isotope": "55Mn", "quadrupole_coupling_size_MHz": 16.8, "highest_NQR_line_MHz": 4.63}, "O1": {"Vzz_1e21_V_per_m2": -5.73, "asymmetry": 0.04, "isotope": "17O", "quadrupole_coupling_size_MHz": 3.55, "highest_NQR_line_MHz": 1.06}, "O2": {"Vzz_1e21_V_per_m2": 2.88, "asymmetry": 0.16, "isotope": "17O", "quadrupole_coupling_size_MHz": 1.78, "highest_NQR_line_MHz": 0.533}}}, "ground_state": {"method": "r²SCAN+U", "program": "dft", "energy_above_hull_meV_per_atom": 25, "magnetic_order": "ferromagnetic", "kind_of_order_is_decided_in_this_method": false}, "notes_on_the_results": {"notes": ["By Löwdin's projections, Cu's d orbitals hold 9.72 electrons, and dxy + dx²−y² − (dxz + dyz)/2 − dz² is −0.01, with z along the axis of Vzz. These counts move charge from anions to cations, so they compare only between sites with like neighbours, and to about 0.03 electron. A positive imbalance makes Vzz more positive, but uneven p orbitals, which aren't counted, often outweigh it.", "At Mn1, Mn2, O1 and O2, a coarser mesh of k-points may change the gradient by up to a quarter, or by 0.04 × 10²¹ V/m² where it is small.", "Where the asymmetry is near 1, Vzz's sign and axis say little.", "The remaining notes are on the crystal's structure and ground state.", "The crystal's relaxation began in space group C2/m with 14 atoms in the primitive cell, and ended within 0.03 Å of the higher symmetry of space group Imma.", "The gap depends on the magnetic order: on the k-points of the final runs in r²SCAN+U, an order with opposed spins at +8.1 meV per Mn has a gap of about 0.7 eV, where the given order has none.", "The electrons with a U may settle in several states, and this is the lowest that a search found in this cell.", "The crystal comes out as a metal with its U, which suits insulators: a U favours moments, and an order of charges or orbitals that would open a gap can be missed."]}, "run_times": {"this_property": ["r²SCAN+U single point with electric field gradients, 2 runs (14 atoms, spin-polarised): 41 s (576 k-points) and 1.9 min (1,296 k-points) on 16 vCPUs (AMD EPYC).", "r²SCAN+U single point (14 atoms, 576 k-points, spin-polarised): 56 s on 16 vCPUs (AMD EPYC).", "Together these used 57 vCPU-minutes."]}}